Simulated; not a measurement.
{"film": "amorphous In–Ga–Zn oxide (In:Ga:Zn = 4:1:1)", "defect": "one H in an oxygen vacancy", "method": "Plane-wave PAW DFT in VASP 6.6.1, with the potentials In_d, Ga_d_GW, Zn, O and H, at 450 eV, in a periodic amorphous cell of about 72 metal atoms, made self-consistent at the one k-point (¼, ¼, ¼). Each run begins with a rough one in PBEsol, which in a charged cell gives a BRMIX warning, as it starts from neutral atoms. Every run is a single point at a structure that r²SCAN relaxed in our DFT code, in a cell that a learned potential had quenched. A defect's structure is a minimum from a search about one site. It needn't be the lowest there, nor its charge the stable one. The cell has one defect for about 100 O, and a uniform background cancels any charge. Its O are matched to the perfect film's by the least movement, which also names any vacant site, and a distance from the defect is from the nearest of that site and its H. r²SCAN and LAK are meta-GGAs, and HSE06 is a screened hybrid. A quadrupole coupling, as NMR sees it, is C_Q = eQV_zz/h, where V_zz is the largest principal value in size of the electric field gradient at the nucleus, with the atoms at rest and no spin. η is that tensor's asymmetry, from 0 to 1, and near 1 the sign of C_Q means little. Q is 2.85783 for ²H, −25.58 for ¹⁷O, 772 for ¹¹⁵In, 107 for ⁷¹Ga and 122 for ⁶⁷Zn, in mb (Pyykkö, Mol. Phys. 116, 1328, 2018), the last good to 8%. The cores are frozen, so their polarisation is left out. The atoms described are any H, any hydroxyl's O, the nearest metal to any H on metal and, where electrons are trapped, the nearby metal or pair of metals whose spheres gain most s electrons in r²SCAN. Beside an H, those must also match the metals that hold the electrons in our DFT code. If that leaves no O or no metal, the most changed one is added, which is that within 4 Å whose 1s level the defect moves most, up or down. In, Ga and Zn count as bonded to O within 2.65, 2.35 and 2.5 Å, and to H within 2.45, 2.2 and 2.25, and H to O within 1.3.", "film's_making": "The film is modelled by 7 cubic, periodic and stoichiometric cells of 174 atoms, with no surface and no hydrogen of their own. A learned potential cooled each from a melt, at 10 K/ps from 1,900 to 700 K, at no pressure. 1 more of this film's cells was dropped for beginning to crystallise. r²SCAN relaxed the cells to zero pressure, though a cube keeps a shear stress of about 1 GPa, and aged them: it put a vacancy (neutral, and +2) or a proton at each O, or a hydride beside each metal atom, relaxed, undid that and relaxed again, and kept any form that was over 0.04 eV lower with no O–O or metal–metal bond. A wider search can still find lower ones. A sputtered or ALD film isn't made so, and its structure may differ.", "known_errors": "Against PySCF's r²SCAN with all electrons in 11 small molecules, the gradients at In, Ga and Zn were on average 10 to 12% too small with the usual potentials, and 2 to 4% with semicore ones, which free the next s and p shells. With either they were about 4% too small at O, and 3% too large at H. In four cells of amorphous InGaZnO₄, semicore potentials raised In's by 10%, Ga's by 9% and Zn's by 4%. No value here is corrected for that. In five defects' cells with the usual potentials, a cutoff of 600 eV or four k-points moved an element's in r²SCAN by under 1% on average. No larger cell was tried, and no second code has repeated a film.", "lab_check": "Against seven measured couplings of Zn, Ga and O in crystalline oxides and hydroxides, r²SCAN's median miss was 20%, which misses our bar of 15%, LAK's 20% and HSE06's 18%. r²SCAN's were 20 to 26% too small at three Ga, 43% at the one Zn, and up to 17% too large at three O. With semicore potentials, which we tried afterwards, its median miss was 18%. We found none at In or H, or in a film.", "series": "Quadrupole couplings: single H atoms in oxygen vacancies in amorphous In–Ga–Zn oxide (In:Ga:Zn = 4:1:1)", "cell": {"name": "cell 6, site 173", "atoms_with_no_defect": "In48 Ga12 Zn12 O102", "side_Å": 13.17, "film's_density_g/cm³": 6.37}, "charge": "−1", "hydrogen_is": "H on metal", "metals_about_the_vacant_site_in_the_perfect_film": "In2GaZn", "atoms_within_4_Å_of_the_defect_or_described_below,_by_their_numbers_in_this_cell,_xyz_in_Å": "the vacant site: 1.69 1.51 -2.25; H 173: 0.00 0.00 0.00; Ga 51: 2.65 0.49 -1.80; In 29: -0.32 -1.19 1.20; In 37: 2.49 1.95 -3.94; O 114: 1.93 1.31 -0.35; In 42: 0.43 2.52 -0.95; O 128: -2.48 -0.02 1.34; O 97: -1.03 -2.65 -0.26; O 108: 0.59 2.67 -4.61; O 166: 1.10 0.00 2.68; O 96: -1.62 2.23 -1.01; O 79: 2.64 -1.29 -2.28; Zn 70: 2.52 0.65 1.39; O 120: 4.08 3.12 -2.96; O 100: -0.81 -0.21 -2.91; O 130: 4.54 0.71 -1.38; O 150: -0.04 4.17 -2.36; O 99: -0.92 2.32 2.06; O 137: 1.24 -0.22 -5.13; O 98: 3.92 0.24 -4.54; O 126: 1.03 -2.86 1.61; In 23: -1.55 -2.18 -2.25; In 5: -2.70 2.06 0.90; O 104: 3.42 -1.05 0.90; Ga 58: 5.12 2.55 -1.36; O 129: 0.92 4.03 0.41; In 21: -1.81 1.36 -3.64; Zn 60: -0.14 1.29 3.57; In 41: 2.66 -1.56 -4.44; O 80: -1.36 -1.92 3.12; O 163: 4.22 3.88 -0.35", "about_this_form": ["A wider search in r²SCAN has since found a lower form at this site and charge.", "In r²SCAN this form's highest filled level lies over the conduction edge or within 0.3 eV of it, so in a larger cell the band may take its electrons.", "Its H is bonded as at charge +1, and metals nearby trap the two further electrons. Except in Ga-rich films with no In, such forms nearly always lie over their site's form at +1 in HSE06, even with the Fermi level at the conduction edge.", "The film doesn't go back once this defect is undone, so its changes include a lasting rearrangement."], "nuclei": [{"nucleus": "²H of atom 173", "is": "an H on metal", "neighbours_(and_how_many_O_each_metal_has)": "In at 1.72 Å (5 O); nearest O at 2.35 and 2.82 Å", "C_Q_MHz": {"r²SCAN": 0.066, "LAK": 0.069, "HSE06": 0.066}, "η": {"r²SCAN": 0.03, "LAK": 0.02, "HSE06": 0.03}}, {"nucleus": "¹⁷O of atom 130", "is": "the most changed O within 4 Å", "neighbours_(and_how_many_O_each_metal_has)": "Ga at 1.92 Å (5 O), Ga at 1.95 Å (3 O), In at 2.19 Å (6 O), In at 2.28 Å (6 O)", "from_the_defect_Å": 3.08, "in_the_perfect_film": "Ga at 1.84 Å (5 O), In at 2.09 Å (5 O), In at 2.17 Å (6 O)", "moved_from_there_Å": 0.25, "in_the_perfect_film_in_r²SCAN": {"C_Q_MHz": 4.84, "η": 0.64}, "C_Q_MHz": {"r²SCAN": 2.53, "LAK": 2.45, "HSE06": 2.55}, "η": {"r²SCAN": 0.7, "LAK": 0.77, "HSE06": 0.7}}, {"nucleus": "¹¹⁵In of atom 29", "is": "the nearest metal to an H on metal", "neighbours": "O at 2.18, 2.19, 2.30, 2.37 and 2.45 Å; H at 1.72 Å; nearest metal Ga at 3.10 Å", "from_the_defect_Å": 1.72, "in_the_perfect_film": "O at 2.10, 2.17, 2.22, 2.23, 2.26 and 2.44 Å; nearest metal Ga at 3.09 Å", "moved_from_there_Å": 0.15, "in_the_perfect_film_in_r²SCAN": {"C_Q_MHz": -121, "η": 0.49}, "C_Q_MHz": {"r²SCAN": -408, "LAK": -401, "HSE06": -427}, "η": {"r²SCAN": 0.41, "LAK": 0.41, "HSE06": 0.41}}, {"nucleus": "¹¹⁵In of atom 37", "is": "a metal with a share of the trapped electrons", "neighbours": "O at 2.13, 2.21, 2.28 and 2.31 Å; nearest metal Ga at 2.60 Å", "from_the_defect_Å": 1.92, "in_the_perfect_film": "O at 2.08, 2.08, 2.10, 2.17 and 2.30 Å; nearest metal In at 3.09 Å", "moved_from_there_Å": 0.22, "s_electrons_gained_in_r²SCAN": 0.13, "in_the_perfect_film_in_r²SCAN": {"C_Q_MHz": 215, "η": 0.56}, "C_Q_MHz": {"r²SCAN": 259, "LAK": -265, "HSE06": -276}, "η": {"r²SCAN": 0.98, "LAK": 0.99, "HSE06": 0.99}}, {"nucleus": "⁷¹Ga of atom 51", "is": "a metal with a share of the trapped electrons", "neighbours": "O at 1.82, 1.84 and 1.95 Å; nearest metal In at 2.60 Å", "from_the_defect_Å": 1.47, "in_the_perfect_film": "O at 1.82, 1.86, 1.89 and 1.89 Å; nearest metal In at 2.91 Å", "moved_from_there_Å": 1.71, "s_electrons_gained_in_r²SCAN": 0.1, "in_the_perfect_film_in_r²SCAN": {"C_Q_MHz": -11.8, "η": 0.81}, "C_Q_MHz": {"r²SCAN": -20.1, "LAK": 20.5, "HSE06": 20.5}, "η": {"r²SCAN": 0.92, "LAK": 0.88, "HSE06": 1.0}}], "other_atoms_within_4_Å": {"columns": "the atom (and its neighbours), its distance from the defect in Å, C_Q in MHz in the perfect film in r²SCAN, the same here in r²SCAN, LAK and HSE06, and η here in r²SCAN", "rows": ["O 114 (InGaZn, was In2GaZn) 1.93 2.46 5.76 5.40 5.90 0.55", "In 42 (4 O, was 5 O) 2.07 279 342 336 360 0.90", "O 128 (In3Ga) 2.82 2.67 -2.40 -2.32 -2.49 0.28", "O 97 (In3) 2.85 4.90 4.37 4.01 4.64 0.30", "O 108 (In2Ga) 2.85 4.94 3.77 3.47 4.00 0.75", "O 166 (InGaZn2) 2.89 -3.22 -2.62 -2.53 -2.72 0.85", "O 96 (In3, was In4) 2.93 1.86 2.74 2.50 2.91 0.67", "O 79 (InGa2) 2.95 5.87 5.17 4.80 5.37 0.79", "Zn 70 (4 O) 2.95 23.8 -17.5 -17.6 -18.3 0.94", "O 120 (In2GaZn) 2.97 -3.19 -2.49 -2.42 -2.57 0.63", "O 100 (In3, was In3Ga) 3.03 -5.51 -5.25 -4.98 -5.52 0.45", "O 150 (In3Ga) 3.18 2.24 2.46 2.28 2.54 0.86", "O 99 (InGaZn) 3.24 5.77 5.57 5.18 5.80 0.23", "O 137 (In3) 3.39 4.94 5.32 4.93 5.64 0.55", "O 98 (In4) 3.43 1.75 -2.44 -2.39 -2.57 0.25", "O 126 (In2GaZn) 3.44 -1.84 -1.84 -1.82 -1.89 0.83", "In 23 (6 O) 3.50 190 -164 -161 -174 0.76", "In 5 (6 O) 3.52 73 96 94 100 0.42", "O 104 (InZn2) 3.69 5.11 4.69 4.27 4.92 0.18", "Ga 58 (5 O) 3.70 -21.0 -19.1 -19.2 -19.7 0.67", "O 129 (InGaZn) 3.74 4.26 3.33 3.16 3.45 0.39", "In 21 (4 O, was 5 O) 3.77 -305 -425 -422 -453 0.41", "Zn 60 (4 O) 3.80 16.5 18.5 18.9 18.7 0.50", "In 41 (6 O) 3.89 -143 195 193 205 0.58", "O 80 (InGa2Zn) 3.91 1.78 2.51 2.40 2.60 0.45", "O 163 (InGaZn2) 3.95 -3.13 -3.17 -3.02 -3.30 0.87"]}, "run_times": ["r²SCAN ground state, with core levels and field gradients, in VASP, 2 runs (174 atoms): 421 to 996 s each on 16 vCPUs (AMD EPYC).", "LAK ground state, with core levels and field gradients, in VASP (174 atoms): 914 s on 16 vCPUs (Intel Xeon).", "HSE06 ground state, with core levels and field gradients, in VASP (174 atoms): 3,385 s on 16 vCPUs (AMD EPYC)."]}